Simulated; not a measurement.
{"formula": "Cs3Pa2Se5F2", "space_group": "I4/mmm", "property": "magnetic ground state among collinear orders", "method": {"name": "r²SCAN+rVV10", "program": "dft", "known_error": "On compounds of Ce, Yb and the actinides in our tests, it told rightly whether a magnet has a net moment or is an antiferromagnet in 29 of 41, and gave moments to 30 of 43 that have no magnetic order. Its competing phases and elements may have used any of our builds. Put on one zero, their energies agreed within 0.13 meV per atom in nine of ten, but about one magnetic run in fifty ended in another state."}, "notes": ["The moments are spins alone, and a site's is that within a sphere whose radius is about 0.4 of its atom's shortest bond.", "The values with spin–orbit coupling rest on a further run, with no atom moved and the spins started along c. All the others leave it out.", "Few compounds of Pa have been made, so a missing competing phase is likelier than usual.", "A partly filled 5f shell has several states in r²SCAN, and a calculation can end in one that is up to 0.1 eV per atom above the lowest, with another gap and another ranking of the magnetic orders.", "The moments on protactinium are the spins alone, without the orbital moment, which opposes the spin and is usually as large or larger. The real moments on protactinium, and their order, may be quite different, or they may vanish.", "r²SCAN puts the filled 5f levels of protactinium too high and the empty ones too low, which can close a gap.", "r²SCAN+rVV10 can give a metal moments that are too large, or that the real one lacks, and can choose the wrong order."], "caution": "Some of these results are doubtful; see the notes after them.", "structure": {"cell": {"a": 5.604, "c": 25.772}, "sites": [["Cs", "2a", 0, 0, 0], ["Cs", "4e", 0, 0, 0.1961], ["Pa", "4e", 0, 0, 0.393], ["Se", "2b", 0, 0, 0.5], ["Se", "8g", 0, 0.5, 0.1103], ["F", "4e", 0, 0, 0.3096]], "relaxed_in": "r²SCAN+rVV10", "starting_structure": "a calculated one from the Alexandria database"}, "values": {"magnetic_order": "antiferromagnetic", "kind_of_order_is_decided_in_this_method": false, "net_moment_μB_per_formula_unit": 0.0, "site_moments_μB": {"Pa": [0.44, -0.44]}, "with_spin_orbit": {"sizes_of_spin_moments_μB": {"Pa": 0.36}}, "without_it_on_the_same_k_points": {"sizes_of_spin_moments_μB": {"Pa": 0.44}}, "list_of_orders": [{"order": "the ground state's order (spins opposed in all of the Pa–Pa pairs at 5.51 Å, all at 5.60 Å and half at 8.37 Å)", "energy_meV_per_magnetic_atom": -2.9}, {"order": "spins opposed in none of the Pa–Pa pairs at 5.51 Å, all at 5.60 Å and half at 8.37 Å", "energy_meV_per_magnetic_atom": -2.3}, {"order": "spins opposed in none of the Pa–Pa pairs at 5.51 Å, half at 5.60 Å and 1/4 at 8.37 Å", "energy_meV_per_magnetic_atom": -1.3}, {"order": "spins opposed in none of the Pa–Pa pairs at 5.51 Å, none at 5.60 Å and all at 8.37 Å", "energy_meV_per_magnetic_atom": 0.0}, {"order": "parallel spins", "energy_meV_per_magnetic_atom": 0}]}, "ground_state": {"method": "r²SCAN+rVV10", "program": "dft", "energy_above_hull_meV_per_atom": 34}, "notes_on_the_results": {"notes": ["By their coarse meshes of k-points, the list's energies can be several meV off.", "The magnetic order is undecided, since the lowest states are too close to rank with confidence. One of them has a net moment of 1.0 μB per formula unit, and the values are for another. Spins are opposed in all of the Pa–Pa pairs at 5.51 Å and in all at 5.60 Å. The pairs that Se bridges at over 140° are Pa–Se–Pa at 5.51 Å (180°) and 5.60 Å (176°), all opposed.", "This is the lowest state found from 12 collinear starts. The list's distances and energies, per Pa, are from rougher runs with fewer k-points, on the structure relaxed from parallel spins. With the full k-points, and relaxed only where that promised a gain, this state lies 3.0 meV per Pa below parallel spins. Relaxing this order promised next to no gain, so its structure is the one to which the parallel start relaxed. The list leaves out further states, from +30 up."]}}